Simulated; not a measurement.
{"formula": "Sr4Al3Si", "space_group": "Pmm2", "property": "a calculation that gave no result", "of": {"calculation": "small strains"}, "method": {"name": "small strains, for the crystal as relaxed in r²SCAN", "program": "The DFT code for the ground state"}, "caution": "The crystal's structure or ground state is in some doubt; see the notes after the results.", "structure": {"cell": {"a": 4.411, "b": 4.824, "c": 12.085}, "sites": [["Sr", "1a", 0, 0, 0], ["Sr", "1b", 0, 0.5, 0.4965], ["Sr", "1c", 0.5, 0, 0.2761], ["Sr", "1d", 0.5, 0.5, 0.7891], ["Al", "1a", 0, 0, 0.7007], ["Al", "1b", 0, 0.5, 0.1943], ["Al", "1c", 0.5, 0, 0.5836], ["Si", "1d", 0.5, 0.5, 0.0752]], "relaxed_in": "r²SCAN", "starting_structure": "a calculated one from the Alexandria database"}, "ground_state": {"method": "r²SCAN", "program": "dft", "energy_above_hull_meV_per_atom": 51, "magnetic_order": "ferromagnetic", "kind_of_order_is_decided_in_this_method": false}, "notes_on_the_results": {"notes": ["A strained cell's electrons did not reach self-consistency.", "The remaining notes are on the crystal's structure and ground state.", "The magnetic order is undecided, since no order with opposed spins was tried. DFT often gives a metal weak moments that the real one lacks, so this one's may not be real."]}, "run_times": {"this_calculation": ["r²SCAN relaxation in a fixed cell for the elastic constants, 6 runs (8 atoms, 1,260 k-points, spin-polarised): from 48 s (4 steps) to 3.3 min (5 steps) on 16 vCPUs, summing to 11 min.", "r²SCAN relaxation in a fixed cell for the elastic constants, with its SCF unconverged, 5 runs (8 atoms, 1,260 k-points, spin-polarised): from 7.0 min to 39 min (1 step) on 16 vCPUs, summing to 80 min.", "r²SCAN relaxation in a fixed cell for the elastic constants, 4 runs (8 atoms, 1,260 k-points, spin-polarised, 4 steps): 3.7 to 38 min each on 16 vCPUs, summing to 68 min.", "Together these used 42 vCPU-hours."]}}